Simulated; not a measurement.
{"formula": "Sr5ZnGa4", "space_group": "P4/mmm", "property": "optical response and colour of a metal", "method": {"name": "r²SCAN", "program": "dft", "known_error": "In our tests on 21 metals, its reflectance near 633 nm missed the measured one by 4 percentage points in the median, but by 19 to 28 in copper, TiN and AuAl₂, and in an earlier test by 38 in VN."}, "notes": ["The spectrum is that of independent particles, without local fields or spin–orbit coupling. The free electrons' damping isn't calculated, but taken as 0.1 eV. The transitions between bands are smeared by 0.1 eV, and their lifetimes, which would smooth peaks and dips, are left out.", "A reflectance is a flat surface's at normal incidence, and the colour is that of its mirror reflection in daylight. They and ε are means over polarisations. The film is free-standing and has that mean ε, and the sunlight is AM1.5G. The sphere is far smaller than the wavelength, and a value for a range is a mean over photon energy.", "The lowest plasmon is taken as the first energy at which ε₁ rises through zero with an ε₂ under 2, or under 5 if that zero is sharp. The strongest peak of energy loss can lie far higher. Over 8 eV ε₁ often grazes zero, so the plasmon can be many eV wide, and another zero could have counted. Its energy hasn't been tested against measurement."], "structure": {"cell": {"a": 3.884, "c": 19.39}, "sites": [["Sr", "1a", 0, 0, 0], ["Sr", "2g", 0, 0, 0.1997], ["Sr", "2g", 0, 0, 0.3986], ["Zn", "1d", 0.5, 0.5, 0.5], ["Ga", "2h", 0.5, 0.5, 0.101], ["Ga", "2h", 0.5, 0.5, 0.2986]], "relaxed_in": "r²SCAN", "starting_structure": "a calculated one from the Alexandria database"}, "values": {"unscreened_plasma_energy_of_free_electrons_eV": 4.86, "least_unscreened_plasma_energy_over_polarisations_eV": 4.09, "polarisation_of_plasmon_and_onset": "across c", "lowest_plasmon_eV": 10.62, "interband_onset_eV": null, "reflectance_percent": {"450 nm": 62, "550 nm": 60, "633 nm": 65, "650 nm": 66}, "permittivity_at_633_nm": {"ε1": -8.6, "ε2": 11}, "interband_ε2": {"0.5 eV": 55, "0.75 eV": 32, "1 eV": 19, "1.25 eV": 18, "1.5 eV": 16, "2 eV": 10, "3 eV": 5.3, "5 eV": 4.1}, "plasmonic_quality_−ε1/ε2_at_633_nm": 0.81, "colour_CIELAB": {"L*": 82, "a*": 2, "b*": 0, "C*": 2}, "sunlight_absorbed_by_an_opaque_piece_percent": 32, "daylight_through_a_10_nm_film_percent": 38, "width_of_hyperbolic_range_eV": 0.0, "absorption_of_a_small_sphere_in_water_um2_per_um3": {"400 to 700 nm": 31, "700 to 1350 nm": 6.0}, "mean_interband_ε2_from_800_to_2500_nm": 26}, "ground_state": {"method": "r²SCAN", "program": "dft", "energy_above_hull_meV_per_atom": 102, "magnetic_order": "none"}, "notes_on_the_results": {"notes": ["The free electrons' plasma energy is 4.86 eV (5.2 across c and 4.1 along c). The plasmon is given for light polarised across c, where the crystal conducts best. That polarisation's ε₁ first rises through zero at 4.55 eV, but with an ε₂ of 3.6 that is too damped to count as a plasmon. With such a loss a zero counts only if its width is under a fifth of its energy, and this one's width is 4.39 eV. The lowest zero that is sharp, or has little loss, is the plasmon at 10.62 eV.", "Up to 8 eV, the mean ε₂ of the transitions between bands has a local peak of 4.7 at 5.4 eV. For light polarised across c, the ε₂ of the transitions between bands is already over 1 at 0.3 eV, the lowest energy that is looked at, so no onset is given. A clear window, in which it stays under 1 just above the plasmon, is looked for only where the plasmon lies under 5 eV.", "At 633 nm, depending on the polarisation, it reflects 66% across c and 61% along c, a contrast of 5 points.", "Between 0.5 and 5 eV, a small sphere of it in water absorbs with its most prominent peak at 3.63 eV, where its cross-section for each volume is 104 μm² per μm³ and ε is −2.6 + 3.4i. The sphere's plasmon needs ε₁ near −3.5 and a small ε₂.", "From 4.56 eV to 4.78 eV, ε₁ is negative for one polarisation and positive for another. But to count as hyperbolic it has to be larger in size than ε₂ in both, and no such range is 0.05 eV wide. Within that stretch it comes nearest at 4.68 eV, where ε is 0.21 + 4.0i across c and −0.56 + 3.8i along c."]}, "run_times": {"this_property": ["r²SCAN single point with independent-particle optics (10 atoms, 256 k-points, 128-point k-mesh for the optics, 167 bands, k·p interpolation between the k-points): 1.7 min on 4 vCPUs (AMD EPYC)."]}}